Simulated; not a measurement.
{"material": "amorphous SiO₂/largely crystalline HfO₂ with an oxide layer of 75% Ge and 25% Ca", "family": "dipole layers between amorphous silica and largely crystalline hafnia", "design": {"dopant": "Ge", "codopant": "Ca", "share": 25}, "added_cations_1e14_per_cm2": {"Ca": 1.81, "Ge": 5.44}, "method": "Learned potentials made this structure. NEP89 quenched the two films, and PET-MAD relaxed them, and then, with every mass set to 25 u, melted the middle of the stack at 5000 K, held it at 3200 K for 4.5 ps, cooled it to 1400 K in 9 ps and then to 100 K, and relaxed it. r²SCAN at 500 eV (PAW, Γ point, dipole correction) then relaxed it for up to 12 steps, towards 0.12 eV/Å. Atoms tagged 0 stayed where the potentials put them, and those tagged 2 moved as one body. The undoped stacks' and crystalline oxides' values were calculated beforehand in the DFT code, with the same PAW files. A threshold shift is the vacuum step of a blank, which is the same stack with a layer of HfO₂, less this stack's.", "check_against_measurements": "This method missed its check: for six elements, differences between mean shifts were 0.32 V off, where 0.25 was allowed and predicting no change gives 0.44. That supports a large change's direction, and not its size. The other quantities are unchecked. No measured shift was compared for Ca. No measured shift was compared for Ge.", "limits": "There is no silicon channel, gate metal or fixed charge, and the layer was put at the interface by hand. The potentials have no explicit long-range electrostatics. PET-MAD's energies favour large dipoles more than r²SCAN's do, so it probably exaggerates differences between layers. The slab's free faces can set its gap. The melt's height is fixed by an assumed volume for each oxide, which the added thickness mostly repeats.", "note": "This is one small glass. Its step scatters from glass to glass by 0.6 to 1.2 V, depending on the layer, so only the mean of many is a prediction. A state's shares are as the DFT code divides it among the atoms, and another division would give other shares.", "zero_of_the_shifts": "The blank only adds HfO₂ to HfO₂, which should shift nothing, yet its vacuum step lies 0.26 ± 0.05 V from that of the stack with no layer, for an unknown cause. So the zero of these shifts is unsure by about that much, and those from the blank were mostly more negative than the measured ones. This layer's mean shift is negative from the blank and positive from the stack with no layer, so the calculation doesn't show which way it moves a threshold.", "threshold_shift_of_all_cells_V": {"mean": -0.26, "standard_error": 0.087, "cells": 128, "mean_from_the_stack_with_no_layer": 0.005}, "r2SCAN": {"vacuum_step_hafnia_less_silica_eV": -3.867, "slab_gap_eV": 1.898, "highest_filled_state_shares": {"Si": 0.05, "O": 0.95, "Hf": 0.0, "Ge": 0.0, "Ca": 0.0}, "lowest_empty_state_shares": {"Si": 0.0, "O": 0.39, "Hf": 0.61, "Ge": 0.0, "Ca": 0.0}, "threshold_shift_V": 2.002, "largest_force_left_eV_per_angstrom": 0.108, "dopants": {"Ca": {"effective_coordination_number": 5.46, "oxygen_bond_angstrom": 2.41, "share_of_its_oxygens_on_Si": 0.08, "share_of_its_oxygens_on_Hf": 0.92}, "Ge": {"effective_coordination_number": 4.08, "oxygen_bond_angstrom": 1.76, "share_of_its_oxygens_on_Si": 0.48, "share_of_its_oxygens_on_Hf": 0.43}}, "Si_O_Si_bridges": 41, "oxygens_on_one_Si": 15, "O_O_bonds": 0}, "structure_from_the_learned_potentials": {"cell_angstrom": [10.5, 10.5, 29.0], "elements": "Si O O O O Si O Si O O O O O O O O Si O O O O Si Si O Si Si Si Si O O O O O O O O O Si O O O Si Si O O O Si O Si Si Si Si O O Si O O O O O O O Si Si O O Si Si O Si O O O O O O O Hf O O O O O O Hf Hf Hf Hf Hf Hf Hf O O Hf Hf Hf Hf Hf Hf Hf Hf Hf Hf O O O O O Hf O O O Hf O O Hf O O O O O O O O O O O O O Hf O O Hf O O O O O Hf O O O O O O Ge O Ge O O Ge Ca Ge O Ge Ca O O O O Ge O O O O O", "tags": "0000011001100101111111111000100010000001101111100111010010010100111111102211121211121211122221211111122122122111212211122212221222112222111221121111111111111111111111", "positions_angstrom": [[9.438, 1.567, 7.32], [3.667, 6.087, 7.479], [10.252, 8.343, 5.7], [7.912, 2.169, 7.473], [0.241, 3.894, 8.601], [1.299, 6.633, 10.962], [4.517, 1.961, 13.729], [0.986, 3.529, 7.228], [6.335, 0.138, 7.234], [7.849, 5.519, 12.358], [4.518, 1.49, 11.205], [3.45, 8.221, 9.003], [4.907, 9.695, 5.343], [0.41, 1.123, 11.303], [9.073, 8.654, 8.199], [0.388, 1.869, 13.8], [9.765, 2.97, 14.174], [4.797, 5.072, 14.916], [0.464, 5.246, 10.891], [2.512, 0.579, 12.792], [2.856, 6.276, 10.815], [8.038, 7.146, 12.171], [4.127, 5.832, 13.613], [1.011, 7.398, 12.361], [9.966, 4.89, 9.627], [6.342, 1.71, 7.59], [2.511, 9.424, 8.413], [1.383, 8.343, 5.903], [0.304, 9.769, 13.334], [2.467, 2.821, 7.35], [5.47, 8.047, 7.283], [5.261, 2.635, 6.774], [6.586, 3.228, 11.439], [9.355, 0.16, 6.539], [1.267, 4.969, 6.554], [10.402, 2.577, 6.464], [9.43, 6.233, 8.94], [3.481, 10.419, 5.754], [10.253, 1.352, 8.714], [1.796, 10.361, 9.493], [5.298, 6.447, 9.505], [2.72, 5.62, 6.233], [5.363, 1.491, 14.992], [8.809, 3.992, 10.382], [5.985, 1.922, 9.158], [4.952, 9.993, 12.865], [0.887, 0.68, 12.776], [7.583, 8.795, 5.954], [6.082, 9.27, 6.419], [5.413, 2.635, 10.47], [4.082, 0.844, 12.601], [9.636, 7.913, 9.544], [2.229, 6.995, 5.469], [9.853, 9.546, 10.228], [9.071, 9.065, 6.61], [2.196, 9.582, 5.184], [9.042, 2.411, 15.617], [1.453, 8.596, 7.509], [3.56, 4.339, 5.566], [8.558, 7.546, 10.748], [3.37, 10.364, 7.395], [0.771, 7.603, 9.809], [4.518, 7.212, 8.292], [3.714, 2.834, 6.253], [4.943, 5.395, 12.295], [8.666, 3.137, 13.0], [0.114, 8.158, 13.466], [7.989, 3.995, 11.763], [7.489, 1.173, 17.522], [0.255, 0.304, 9.884], [4.407, 3.85, 10.056], [3.457, 1.497, 5.323], [0.305, 9.885, 21.789], [3.809, 2.111, 21.997], [2.078, 9.517, 16.641], [4.691, 0.063, 15.5], [4.126, 3.914, 17.972], [7.308, 0.639, 23.378], [5.557, 3.468, 20.081], [7.304, 9.885, 21.791], [2.633, 6.598, 16.441], [5.608, 8.8, 20.167], [0.583, 6.423, 18.489], [5.556, 7.046, 23.809], [7.321, 4.914, 19.758], [3.807, 0.637, 23.377], [9.098, 2.323, 18.409], [7.304, 10.073, 19.647], [2.015, 7.87, 17.982], [2.056, 8.476, 22.274], [9.057, 3.229, 22.293], [9.055, 4.603, 23.763], [2.058, 1.789, 23.813], [1.292, 5.641, 15.031], [5.557, 8.476, 22.273], [9.223, 7.397, 18.55], [0.377, 10.342, 19.591], [5.617, 2.407, 18.192], [5.496, 7.386, 18.622], [3.914, 4.878, 19.772], [3.739, 10.315, 19.753], [7.306, 5.896, 23.388], [3.806, 5.896, 23.388], [5.665, 0.825, 19.542], [9.056, 7.045, 23.809], [5.555, 9.85, 23.741], [7.333, 6.415, 18.395], [2.054, 4.603, 23.762], [5.558, 3.228, 22.294], [3.428, 6.638, 18.994], [6.378, 8.357, 15.146], [5.21, 6.107, 17.096], [0.306, 5.895, 23.387], [5.608, 6.018, 20.122], [3.804, 4.636, 21.808], [0.307, 0.639, 23.377], [9.034, 3.448, 20.152], [2.148, 8.86, 19.932], [8.693, 7.165, 16.458], [0.305, 4.637, 21.807], [5.556, 4.604, 23.762], [7.307, 4.638, 21.808], [2.105, 0.908, 19.882], [0.307, 2.114, 21.998], [9.059, 9.848, 23.742], [2.055, 7.045, 23.807], [2.075, 3.929, 20.007], [3.807, 7.359, 21.992], [0.305, 7.359, 21.99], [9.057, 8.475, 22.274], [0.174, 1.169, 18.06], [9.096, 5.978, 20.029], [2.058, 3.228, 22.294], [9.057, 1.788, 23.815], [7.306, 7.359, 21.991], [7.308, 2.114, 21.999], [8.822, 9.94, 15.758], [7.153, 8.894, 17.875], [0.221, 4.8, 19.676], [5.559, 1.788, 23.816], [2.058, 9.85, 23.742], [10.428, 3.786, 18.019], [8.849, 8.683, 20.102], [3.802, 9.884, 21.789], [0.586, 7.498, 14.867], [3.81, 5.156, 16.475], [2.36, 4.16, 16.128], [3.623, 10.195, 16.774], [4.144, 9.004, 18.038], [7.307, 3.683, 18.088], [8.046, 0.991, 15.815], [1.942, 2.596, 17.811], [7.778, 8.596, 16.145], [6.858, 0.998, 14.559], [4.37, 5.484, 10.639], [7.089, 5.304, 16.193], [9.029, 7.743, 13.33], [4.194, 7.459, 13.815], [5.535, 2.571, 16.158], [10.288, 4.41, 14.647], [5.543, 8.518, 13.556], [6.591, 7.843, 12.384], [8.925, 0.779, 19.814], [0.144, 8.867, 18.229], [2.568, 5.43, 13.6], [3.788, 1.108, 17.854]]}, "structure_after_r2SCAN": {"cell_angstrom": [10.5, 10.5, 29.0], "elements": "Si O O O O Si O Si O O O O O O O O Si O O O O Si Si O Si Si Si Si O O O O O O O O O Si O O O Si Si O O O Si O Si Si Si Si O O Si O O O O O O O Si Si O O Si Si O Si O O O O O O O Hf O O O O O O Hf Hf Hf Hf Hf Hf Hf O O Hf Hf Hf Hf Hf Hf Hf Hf Hf Hf O O O O O Hf O O O Hf O O Hf O O O O O O O O O O O O O Hf O O Hf O O O O O Hf O O O O O O Ge O Ge O O Ge Ca Ge O Ge Ca O O O O Ge O O O O O", "tags": "0000011001100101111111111000100010000001101111100111010010010100111111102211121211121211122221211111122122122111212211122212221222112222111221121111111111111111111111", "positions_angstrom": [[9.438, 1.567, 7.32], [3.667, 6.087, 7.479], [10.252, 8.343, 5.7], [7.912, 2.169, 7.473], [0.241, 3.894, 8.601], [1.252, 6.548, 11.054], [4.33, 2.043, 13.741], [0.986, 3.529, 7.228], [6.335, 0.138, 7.234], [7.815, 5.534, 12.35], [4.482, 1.516, 11.21], [3.45, 8.221, 9.003], [4.907, 9.695, 5.343], [0.377, 1.141, 11.282], [9.073, 8.654, 8.199], [0.346, 1.84, 13.789], [9.798, 3.039, 14.077], [4.867, 5.272, 14.9], [0.426, 5.17, 10.906], [2.461, 0.543, 12.776], [2.826, 6.257, 10.892], [7.983, 7.158, 12.139], [4.19, 5.892, 13.522], [0.918, 7.139, 12.577], [9.943, 4.877, 9.604], [6.342, 1.71, 7.59], [2.511, 9.424, 8.413], [1.383, 8.343, 5.903], [0.267, 9.733, 13.246], [2.467, 2.821, 7.35], [5.47, 8.047, 7.283], [5.261, 2.635, 6.774], [6.544, 3.234, 11.449], [9.355, 0.16, 6.539], [1.267, 4.969, 6.554], [10.402, 2.577, 6.464], [9.43, 6.233, 8.94], [3.481, 10.419, 5.754], [10.253, 1.352, 8.714], [1.788, 10.343, 9.508], [5.291, 6.449, 9.509], [2.72, 5.62, 6.233], [5.312, 1.707, 14.94], [8.733, 4.022, 10.322], [5.974, 1.924, 9.162], [4.947, 10.105, 12.934], [0.84, 0.669, 12.736], [7.583, 8.795, 5.954], [6.082, 9.27, 6.419], [5.385, 2.643, 10.455], [4.01, 0.896, 12.594], [9.624, 7.915, 9.55], [2.229, 6.995, 5.469], [9.836, 9.553, 10.226], [9.071, 9.065, 6.61], [2.196, 9.582, 5.184], [9.06, 2.598, 15.561], [1.453, 8.596, 7.509], [3.56, 4.339, 5.566], [8.512, 7.566, 10.732], [3.37, 10.364, 7.395], [0.732, 7.603, 9.987], [4.518, 7.212, 8.292], [3.714, 2.834, 6.253], [5.033, 5.458, 12.236], [8.691, 3.167, 12.923], [0.016, 8.161, 13.503], [7.95, 4.013, 11.716], [7.433, 1.438, 17.428], [0.245, 0.3, 9.869], [4.362, 3.853, 10.067], [3.457, 1.497, 5.323], [0.238, 10.229, 21.706], [3.743, 2.455, 21.914], [2.057, 9.758, 16.468], [4.86, 0.24, 15.578], [4.02, 4.146, 17.914], [7.241, 0.982, 23.295], [5.491, 3.775, 20.012], [7.237, 10.228, 21.708], [2.61, 6.816, 16.316], [5.548, 9.102, 20.095], [0.536, 6.703, 18.424], [5.489, 7.389, 23.726], [7.249, 5.217, 19.665], [3.741, 0.981, 23.293], [9.03, 2.61, 18.31], [7.224, 10.38, 19.536], [1.956, 8.107, 17.803], [1.99, 8.82, 22.19], [8.99, 3.573, 22.21], [8.988, 4.947, 23.68], [1.991, 2.132, 23.73], [1.31, 5.791, 14.791], [5.49, 8.819, 22.19], [9.186, 7.685, 18.472], [0.289, 10.612, 19.49], [5.537, 2.688, 18.104], [5.403, 7.667, 18.563], [3.841, 5.166, 19.679], [3.633, 10.599, 19.654], [7.239, 6.239, 23.305], [3.739, 6.24, 23.304], [5.589, 1.119, 19.457], [8.989, 7.388, 23.726], [5.488, 10.194, 23.657], [7.26, 6.747, 18.362], [1.988, 4.947, 23.679], [5.491, 3.571, 22.211], [3.333, 6.924, 18.919], [6.316, 8.37, 15.096], [5.141, 6.302, 17.112], [0.239, 6.238, 23.303], [5.523, 6.31, 20.061], [3.738, 4.979, 21.725], [0.24, 0.982, 23.294], [8.974, 3.75, 20.067], [2.068, 9.158, 19.847], [8.627, 7.439, 16.438], [0.239, 4.98, 21.724], [5.489, 4.947, 23.679], [7.24, 4.981, 21.724], [2.014, 1.199, 19.806], [0.24, 2.457, 21.915], [8.992, 10.192, 23.658], [1.988, 7.388, 23.724], [2.004, 4.224, 19.962], [3.74, 7.703, 21.909], [0.239, 7.702, 21.907], [8.99, 8.818, 22.191], [0.1, 1.442, 17.981], [9.038, 6.269, 19.942], [1.992, 3.571, 22.21], [8.991, 2.131, 23.732], [7.239, 7.702, 21.908], [7.242, 2.457, 21.916], [8.682, 10.16, 15.608], [7.027, 9.202, 17.778], [0.158, 5.084, 19.58], [5.493, 2.132, 23.733], [1.991, 10.194, 23.659], [10.365, 4.067, 17.931], [8.815, 9.013, 20.009], [3.735, 10.228, 21.706], [0.474, 7.617, 14.959], [3.767, 5.379, 16.387], [2.317, 4.388, 16.023], [3.593, 10.442, 16.679], [4.038, 9.248, 17.97], [7.228, 3.968, 18.003], [7.982, 1.242, 15.718], [1.867, 2.86, 17.686], [7.667, 8.832, 16.084], [6.821, 1.369, 14.446], [4.347, 5.493, 10.616], [7.001, 5.637, 16.068], [8.938, 7.759, 13.336], [4.137, 7.524, 13.707], [5.419, 2.809, 16.097], [10.385, 4.474, 14.476], [5.495, 8.576, 13.49], [6.545, 7.889, 12.338], [8.838, 1.09, 19.728], [0.098, 9.148, 18.115], [2.684, 5.371, 13.508], [3.694, 1.351, 17.773]]}, "run_times": ["melt and quench of 2 cells with the learned potential PET-MAD, 64 runs (166 atoms): 2,285 to 4,811 s each on 4 vCPUs (AMD EPYC, Intel Xeon).", "r²SCAN relaxation, 128 runs (166 atoms): 95 to 694 s each on 16 vCPUs (AMD EPYC, Intel Xeon).", "HSE06 single point, 4 runs (166 atoms): 393 to 558 s each on 16 vCPUs (AMD EPYC)."]}